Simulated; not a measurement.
{"formula": "Ta3GaC", "space_group": "Cmcm", "property": "relaxed structure and formation energy", "method": {"name": "r²SCAN", "program": "our DFT code", "known_error": "On alloys and other crystals with few anions or none in our tests, it missed measured formation enthalpies by 0.05 eV per atom and volumes by 1.5% on average. Its competing phases and elements may have used one too. Put on one zero, their energies agreed within 0.13 meV per atom in nine of ten, but about one magnetic run in fifty ended in another state."}, "notes": ["A learned potential took the relaxation's first steps, and DFT finished it. No distortion of lower symmetry was looked for, except any that an order of spins or orbitals brings, so the crystal may be unstable against one.", "The values with spin–orbit coupling rest on a further run, with no atom moved. All the others leave it out. In our tests on six compounds, our DFT code and VASP differed by 0.01 eV per atom on average in the coupling's effect on the formation energy.", "The hull is built from a list of measured and predicted phases of these elements, in the same method. Most of those were relaxed by a learned potential and then loosely by DFT, which in a few left the potential's cell as it was.", "In our tests the cohesive energies of 22 transition metals missed by 0.4 eV per atom on average, and a compound carries its elements' errors in proportion.", "The states at the Fermi level are averaged over about 0.1 eV.", "A label such as Ta1 counts that element's sites, in the structure's order.", "The formation energy is relative to bcc Ta, α-Ga and graphite.", "Our list of phases has no other structure of this formula, so none was compared."], "values": {"formation_energy_eV_per_atom": -0.558, "energy_above_hull_meV_per_atom": 4, "cohesive_energy_eV_per_atom": 7.42, "band_gap_eV": 0.0, "states_at_fermi_level_per_eV_per_atom": 0.38, "unenhanced_sommerfeld_coefficient_mJ_per_K2_per_mol_of_atoms": 0.89, "density_g_per_cm3": 14.23, "volume_Å3_per_atom": 14.58, "magnetic_order": "none", "formation_energy_with_spin_orbit_eV_per_atom": -0.57, "band_gap_with_spin_orbit_eV": 0.0, "states_at_fermi_level_with_spin_orbit_per_eV_per_atom": 0.34, "dimensions_of_bonding": 3, "is_polar": false, "nearest_neighbours_Å": {"Ta–C": 2.16, "Ta–Ga": 2.64}, "neighbours": {"Ta1": "2 C at 2.16 Å (152° apart), 2 Ga at 2.64 Å and 10 Ta (4 at 3.05, 4 at 3.12 and 2 at 3.23 Å)", "Ta2": "2 C at 2.20 Å (94° apart), 3 Ga (2 at 2.68 and 1 at 2.77 Å) and 10 Ta at 3.01 to 3.34 Å", "Ga": "8 Ta (2 at 2.64, 4 at 2.68 and 2 at 2.77 Å)", "C": "6 Ta (2 at 2.16 and 4 at 2.20 Å) [CTa₆ octahedron, angles 86 to 94°]"}, "shortest_distances_of_other_pairs_Å": {"Ga–Ga": 3.23}, "lowest_mixture_of_other_formulas": [{"formula": "Ta5Ga3C", "space_group": "P6_3/mcm", "share_of_atoms": 0.6, "formation_energy_eV_per_atom": -0.471, "structure_is_from": "our own calculations"}, {"formula": "Ta2C", "space_group": "P-3m1", "share_of_atoms": 0.4, "formation_energy_eV_per_atom": -0.698, "structure_is_from": "the Materials Project"}], "energy_above_that_mixture_meV_per_atom": 4}, "structure": {"cell": {"a": 3.227, "b": 10.804, "c": 8.364}, "sites": [["Ta", "4c", 0, 0.0491, 0.25], ["Ta", "8f", 0, 0.3664, 0.0503], ["Ga", "4c", 0, 0.7427, 0.25], ["C", "4a", 0, 0, 0]], "relaxed_in": "r²SCAN", "before_relaxation": {"source": "a calculated one from the Alexandria database", "space_group": "Cmcm", "cell": {"a": 3.228, "b": 10.931, "c": 8.438}, "sites": [["Ta", "4c", 0, 0.0473, 0.25], ["Ta", "8f", 0, 0.368, 0.0486], ["Ga", "4c", 0, 0.7426, 0.25], ["C", "4a", 0, 0, 0]]}}, "notes_on_the_results": {"notes": ["The relaxed crystal is itself among the listed phases, one from Alexandria.", "No lower state came from starting with parallel spins."]}, "run_times": {"relaxation_and_ground_state": ["The learned potential PET-MAD, first guess at the structure, which DFT may not use (10 atoms): 10 s on 4 vCPUs (Intel Xeon).", "Our DFT code, r²SCAN single point, 5 runs (10 atoms): from 6 s (288 k-points, light settings) to 23 s (600 k-points) on 4 vCPUs, summing to 66 s.", "Our DFT code, r²SCAN relaxation (10 atoms, 288 k-points, 7 steps): 12 s on 16 vCPUs (AMD EPYC).", "Our DFT code, r²SCAN single point with band energies (10 atoms, 288 k-points, bands at 286 k-points): 10 s on 16 vCPUs (AMD EPYC).", "Our DFT code, r²SCAN single point with density of states (10 atoms, 144 k-points, 1,152-point k-mesh for the density of states): 8 s on 16 vCPUs (AMD EPYC).", "Our DFT code, r²SCAN+SOC single point with density of states (10 atoms, 144 k-points, 1,152-point k-mesh for the density of states): 23 s on 16 vCPUs (AMD EPYC).", "Together these used 19 vCPU-minutes."]}}